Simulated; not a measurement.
{"formula": "Tl2MnNp2Se6", "space_group": "C2/m", "property": "effective masses", "method": {"name": "r²SCAN+rVV10 without spin–orbit coupling or phonons, as the bare bands' conductivity masses, averaged over each edge's carriers at 300 K", "program": "The DFT code and BoltzTraP2 26.3.1", "known_error": "We have no test on magnets or on bands as narrow as its electrons', whose masses depend strongly on the functional, and whose real carriers often hop as small polarons."}, "notes": ["A carrier's mass is the harmonic mean over directions.", "The distance to the next band is the least at one k-point, among the states within 0.1 eV of the edge.", "The masses are averaged over magnetic domains.", "The moments are held in their order, which a real crystal may have lost at 300 K. Another order, even of nearly the same energy, can halve or double a heavy mass.", "In reality an actinide's 5f bands are much changed by spin–orbit coupling and by correlation, which are left out, so the figures for any edge that is made of them are only a rough guide.", "The remaining notes are on the crystal's structure and ground state.", "A partly filled 5f shell has several states in r²SCAN, and a calculation can end in one that is up to 0.1 eV per atom above the lowest, with another gap and another ranking of the magnetic orders.", "The ground state's moments on neptunium are the spins alone, without the orbital moments that spin–orbit coupling brings. The real moments on neptunium, and their order, may be quite different, or they may vanish.", "r²SCAN puts the filled 5f levels of neptunium too high and the empty ones too low, so the real gap may be much wider than r²SCAN's.", "r²SCAN+rVV10 can choose the wrong magnetic order, or give one to a crystal that really has none."], "caution": "Some of these results are doubtful; see the notes after them.", "values": {"electron_mass_mₑ": 11, "electron_masses_by_direction_mₑ": {"at 9° from a": 8.1, "along b": 9.9, "at 9° from the normal to the ab plane": 23}, "electron_density_of_states_mass_mₑ": 7.4, "effective_density_of_conduction_states_at_300_K_per_cm3": 5e+20, "distance_to_the_next_conduction_band_of_its_spin_eV": 0.0, "hole_mass_mₑ": 1.8, "hole_masses_by_direction_mₑ": {"along b": 1.1, "at 6° from [101]": 1.5, "at 15° from [10−1]": 7.5}, "hole_density_of_states_mass_mₑ": 3.4, "effective_density_of_valence_states_at_300_K_per_cm3": 1.6e+20, "distance_to_the_next_valence_band_of_its_spin_eV": 0.06}, "structure": {"cell": {"a": 7.016, "b": 12.117, "c": 8.056, "beta": 106.96}, "sites": [["Tl", "4g", 0, 0.168, 0], ["Mn", "2c", 0, 0, 0.5], ["Np", "4h", 0, 0.3332, 0.5], ["Se", "4i", 0.2555, 0, 0.301], ["Se", "8j", 0.2326, 0.1641, 0.7032]], "relaxed_in": "r²SCAN+rVV10", "starting_structure": "a calculated one from the Alexandria database"}, "ground_state": {"method": "r²SCAN+rVV10", "program": "dft", "energy_above_hull_meV_per_atom": 52, "magnetic_order": "antiferromagnetic"}, "notes_on_the_results": {"notes": ["The gap of these bands, 0.65 eV, is well under HSE06's, 1.59, so their edges may be other states than the real ones, or have other shapes.", "The magnetic cell is twice as large as the crystal's primitive cell. That folds the bands, so the next band can be the same one, brought from another wavevector.", "The remaining notes are on the crystal's structure and ground state.", "The ground state's band edges weren't searched for again with spin–orbit coupling, so its gap with that may be too wide."]}, "run_times": {"this_property": ["r²SCAN+rVV10 single point with band energies, 5 runs (22 atoms, 72 k-points, spin-polarised): from 5.2 min (bands at 46 k-points) to 12 min (bands at 320 k-points) on 16 vCPUs (Intel Xeon), summing to 51 min.", "BoltzTraP2, band interpolation and Boltzmann transport (22 atoms, 18 bands, 557 irreducible k-points): 6 s on 4 vCPUs (Intel Xeon).", "Together these used 14 vCPU-hours."]}}